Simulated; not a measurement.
{"film": "amorphous GeSe₂", "gas": "HCl", "method": "Plane-wave PAW DFT in VASP 6.6.1, at Γ, in fixed periodic cells with one neutral molecule or atom of the gas. The learned potential PET-MAD-S 1.6, with D3, proposed the sites and paths, and chose the optimiser's steps. Any structure here was then relaxed on r²SCAN+rVV10's own forces, with a cutoff of 400 eV and VASP's standard PAW datasets for most non-metals. Those settings also gave the vibrations, and leave multiple bonds such as N₂'s about 1% too long. Energies are single points at those structures, with more accurate datasets and a cutoff of 600 eV, in r²SCAN+rVV10, rev-vdW-DF2, PBE0-D3(BJ) and r²SCAN. The last lacks long-range dispersion, and any of them may prefer another site or path than the first's. Spin is assumed to be absent. Energies have no zero-point or thermal term, unless they say so.", "cells": "The film is modelled by 6 periodic cells, with no surface, which were chosen from 10 for a low energy and a wide gap. First a learned NEP potential quenched them from the melt at a median of about 0.5 K/ps under 0.3 GPa, and the learned PET-MAD-S 1.6 annealed those. r²SCAN, in an earlier build of our DFT code, then aged each by keeping whichever of over 100 local disturbances lowered it, and r²SCAN+rVV10 relaxed it to zero stress. This case tried 5 of them, with their atoms relaxed again in VASP.", "check_against_measurements": "This case has no verdict of its own. r²SCAN+rVV10's medians, with zero-point energy, were compared with measurements by marks that were set beforehand. For He, Ne, H₂, O₂, Ar and N₂ in plain, melt-quenched amorphous SiO₂ they're 0.07 eV from silica glass's heats of solution on average, and five bind too strongly. That passes the mark of 0.1 eV, but is 64% of their mean size, so it shows little more than that they're small. SiO₂ of ordinary density that was built by bond switching does the same.", "known_errors": "These are in r²SCAN+rVV10, with percentages of the values' mean size. A case's cells scatter by 0.12 eV (33%) on average, as a standard deviation, so a median of five is itself rough. In cells of 22 films, nearly all of light elements, eight k-points, relaxing at the final settings, or single points in a second code (our DFT code) each moved the value by at most 0.006 eV (under 2%) on average, as did eight copies of the cell with one molecule, in the learned potential. A harder search from another seed found a site more than 0.05 eV lower in 1 of 30 cells, by 0.38 eV (57% of that one).", "film_alone": {"atoms_in_a_cell": {"Ge": 34, "Se": 68}, "density_g_per_cm3": 4.17, "median_gap_at_Γ_eV": {"r²SCAN+rVV10": 1.17, "rev-vdW-DF2": 0.94, "PBE0-D3(BJ)": 2.36, "r²SCAN": 1.17}}, "definitions": "A cell's energy of solution is that of moving one molecule or atom from the vacuum to the lowest site found in that cell, and is negative where it binds. The gas has to stay whole, with no new covalent bond, though it may bind to a metal's ion, and H₂O, NH₃, HF and H₂ to any cation. The potential relaxed it from dozens of starts in each cell, and r²SCAN+rVV10 from the lowest few of those. A real film also has rare sites that cells so small lack, which could hold the first of a gas more tightly. The gas's vibrations are harmonic, with the film held. One whose force constant is negative or under 0.05 eV/Å² is listed as soft, and is raised to that wherever it's used. The film's strain energy is that of its atoms as they stand, with the gas taken away, minus the relaxed film's. Two of the film's atoms count as bonded up to 0.33 Å beyond their covalent radii's sum, but not a metal to a metal, Si or Ge, nor two cations that only share an edge. A bond is listed as broken or made only if their distance also changes by more than 0.5 Å.", "cells_with_a_value": 5, "free_gas_in_r²SCAN+rVV10": {"bonds_Å": [1.277], "wavenumbers_per_cm": [2950]}, "median_energy_of_solution_eV": {"r²SCAN+rVV10": -0.45, "rev-vdW-DF2": -0.46, "PBE0-D3(BJ)": -0.49, "r²SCAN": -0.21}, "methods_with_dispersion_agree": {"on_the_sign": true, "spread_eV": 0.04, "as_a_percent_of_r²SCAN+rVV10's": 9}, "r²SCAN+rVV10's_median_with_the_gas's_zero-point_energy_eV": -0.42, "by_cell": {"cell 1": {"energy_above_the_free_gas_eV": {"r²SCAN+rVV10": -0.42, "rev-vdW-DF2": -0.44, "PBE0-D3(BJ)": -0.46, "r²SCAN": -0.18}, "r²SCAN+rVV10": {"zero-point_energy_above_the_free_gas's_eV": 0.04, "gas's_wavenumbers_per_cm": [40, 60, 110, 460, 480, 2390], "gas's_bonds_Å": [1.316], "nearest_contacts_Å": "H···Se 2.30, H···Se 3.13, H···Se 3.31, H···Ge 3.33, H···Se 3.39, Cl···Se 3.47", "gas's_Bader_charge": -0.08, "from_its_centre_to_the_untouched_film's_nearest_atom_Å": 1.82, "film's_largest_move_Å": "Se 2.10", "film's_strain_energy_eV": 0.03, "film's_bonds_changed": "none", "gas's_atoms_from_its_centre_Å": "Cl 0.01 -0.04 0.00; H -0.19 1.27 0.01", "film's_atoms_within_4_Å_of_that_centre": "Se 0.02 -3.12 -1.59; Se -0.71 3.45 -0.46; Se 0.86 1.24 3.24; Se 2.79 2.12 -1.16; Se -3.77 -0.36 0.53; Se -2.41 2.50 -1.81; Se 3.55 -1.75 0.48"}}, "cell 2": {"energy_above_the_free_gas_eV": {"r²SCAN+rVV10": -0.47, "rev-vdW-DF2": -0.48, "PBE0-D3(BJ)": -0.49, "r²SCAN": -0.23}, "r²SCAN+rVV10": {"zero-point_energy_above_the_free_gas's_eV": 0.04, "gas's_wavenumbers_per_cm": [60, 70, 90, 420, 440, 2480], "gas's_bonds_Å": [1.31], "nearest_contacts_Å": "H···Se 2.40, H···Se 3.18, H···Ge 3.37, Cl···Se 3.53, H···Se 3.59, Cl···Se 3.73", "gas's_Bader_charge": -0.06, "from_its_centre_to_the_untouched_film's_nearest_atom_Å": 3.51, "film's_largest_move_Å": "Se 0.16", "film's_strain_energy_eV": 0.02, "film's_bonds_changed": "none", "gas's_atoms_from_its_centre_Å": "Cl 0.02 0.01 0.03; H -0.64 -0.38 -1.03", "film's_atoms_within_4_Å_of_that_centre": "Se 1.37 -1.70 2.81; Se -0.14 -3.51 -0.85; Se -1.88 -1.57 -2.71; Se 2.54 2.11 -1.75; Se -3.35 -1.20 1.17; Se 0.08 3.74 -0.46; Se 2.58 -1.25 -2.71"}}, "cell 3": {"energy_above_the_free_gas_eV": {"r²SCAN+rVV10": -0.45, "rev-vdW-DF2": -0.47, "PBE0-D3(BJ)": -0.49, "r²SCAN": -0.22}, "r²SCAN+rVV10": {"zero-point_energy_above_the_free_gas's_eV": 0.03, "gas's_wavenumbers_per_cm": [50, 70, 100, 470, 490, 2320], "gas's_bonds_Å": [1.323], "nearest_contacts_Å": "H···Se 2.26, H···Ge 3.31, H···Se 3.33, H···Se 3.36, H···Ge 3.51, H···Ge 3.53", "gas's_Bader_charge": -0.08, "from_its_centre_to_the_untouched_film's_nearest_atom_Å": 3.3, "film's_largest_move_Å": "Se 0.24", "film's_strain_energy_eV": 0.04, "film's_bonds_changed": "none", "gas's_atoms_from_its_centre_Å": "Cl 0.03 0.02 0.00; H -1.15 -0.56 0.08", "film's_atoms_within_4_Å_of_that_centre": "Se -3.31 -1.23 -0.08; Se -2.24 1.64 -2.21; Se 0.15 -0.23 3.59; Se -0.83 3.47 0.84; Ge -2.85 2.51 0.06; Se -1.48 -1.86 -2.97; Se 2.60 -0.02 -2.80"}}, "cell 4": {"energy_above_the_free_gas_eV": {"r²SCAN+rVV10": -0.37, "rev-vdW-DF2": -0.4, "PBE0-D3(BJ)": -0.39, "r²SCAN": -0.1}, "r²SCAN+rVV10": {"zero-point_energy_above_the_free_gas's_eV": 0.03, "gas's_wavenumbers_per_cm": [60, 100, 100, 320, 380, 2520], "gas's_bonds_Å": [1.307], "nearest_contacts_Å": "H···Se 2.35, H···Ge 3.34, Cl···Se 3.47, H···Se 3.53, Cl···Se 3.56, H···Se 3.59", "gas's_Bader_charge": -0.06, "from_its_centre_to_the_untouched_film's_nearest_atom_Å": 3.35, "film's_largest_move_Å": "Se 0.17", "film's_strain_energy_eV": 0.05, "film's_bonds_changed": "none", "gas's_atoms_from_its_centre_Å": "Cl -0.02 0.01 -0.02; H 0.83 -0.46 0.84", "film's_atoms_within_4_Å_of_that_centre": "Se -2.49 -2.14 -1.19; Se 2.46 2.43 -0.82; Se 1.85 -1.58 2.64; Ge -1.72 1.35 3.01; Se 1.70 -0.34 -3.33; Se -0.85 3.69 0.09; Ge 1.39 2.01 -2.91; Se 0.54 2.43 2.96; Se -0.95 2.50 -2.89; Se -3.52 1.77 -0.53"}}, "cell 5": {"energy_above_the_free_gas_eV": {"r²SCAN+rVV10": -0.46, "rev-vdW-DF2": -0.46, "PBE0-D3(BJ)": -0.52, "r²SCAN": -0.21}, "r²SCAN+rVV10": {"zero-point_energy_above_the_free_gas's_eV": 0.04, "gas's_wavenumbers_per_cm": [40, 80, 110, 440, 490, 2380], "gas's_bonds_Å": [1.318], "nearest_contacts_Å": "H···Se 2.34, H···Se 3.42, H···Ge 3.52, H···Se 3.57, H···Se 3.62, Cl···Se 3.64", "gas's_Bader_charge": -0.09, "from_its_centre_to_the_untouched_film's_nearest_atom_Å": 3.39, "film's_largest_move_Å": "Se 0.27", "film's_strain_energy_eV": 0.05, "film's_bonds_changed": "none", "gas's_atoms_from_its_centre_Å": "Cl -0.01 0.03 -0.02; H 0.29 -0.90 0.86", "film's_atoms_within_4_Å_of_that_centre": "Se 0.90 -2.43 2.53; Se -1.82 0.57 3.12; Se 1.80 0.75 -3.10; Se -3.52 -1.17 0.35; Ge 3.31 1.25 -1.33; Se 0.12 3.79 -0.19; Se 3.76 -0.13 0.53"}}}, "notes_on_the_results": {"doubts": ["At cell 1's lowest site, the film has settled 0.18 eV below its first form, even with the gas taken out, so that energy counts from the settled film."]}, "run_times": ["r²SCAN+rVV10 relaxation and vibrations of the free gas, in VASP (2 atoms): 303 s on 16 vCPUs (Intel Xeon).", "single points in r²SCAN+rVV10, then rev-vdW-DF2, then r²SCAN, then PBE0-D3(BJ), in VASP, 17 runs (2 to 104 atoms): 176 to 9,171 s each on 16 vCPUs (AMD EPYC, Intel Xeon).", "r²SCAN+rVV10 relaxation of the film alone, in VASP, 13 runs (102 atoms): 819 to 3,741 s each on 16 vCPUs (AMD EPYC, Intel Xeon).", "the search for sites and paths with the learned potential PET-MAD-S 1.6, 5 runs (104 atoms): 2,584 to 8,008 s each on 16 vCPUs (AMD EPYC, Intel Xeon).", "r²SCAN+rVV10 relaxation of the gas at a site, in VASP, 20 runs (104 atoms): 477 to 4,894 s each on 16 vCPUs (AMD EPYC, Intel Xeon).", "r²SCAN+rVV10 search for the saddle at a top, in VASP, 44 runs (104 atoms): 941 to 9,318 s each on 16 vCPUs (AMD EPYC, Intel Xeon).", "r²SCAN+rVV10 relaxations from both sides of the highest top, in VASP, 5 runs (104 atoms): 2,481 to 9,957 s each on 16 vCPUs (AMD EPYC, Intel Xeon).", "single points in r²SCAN+rVV10, in VASP, 10 runs (102 atoms): 774 to 1,622 s each on 16 vCPUs (AMD EPYC, Intel Xeon).", "r²SCAN+rVV10 vibrations of the gas in the held film, in VASP, 10 runs (104 atoms): 2,009 to 8,987 s each on 16 vCPUs (AMD EPYC, Intel Xeon)."]}